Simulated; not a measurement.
{"material": "Cu(001) on N-ended TaN(0001) (tungsten carbide structure)", "family": "metal films on conducting carbides and nitrides", "design": {"metal": "Cu(001)", "substrate": "theta-TaN(0001):N"}, "interface": "Cu(001) on N-ended TaN(0001) (tungsten carbide structure)", "metal_structure": "fcc", "model": "A clean film on a clean face, at 0 K. It is strained to a common cell with at least six of its atoms to a layer, and never to a smaller one or a multiple of that, even where the two lattices match, so it usually meets the face at many different sites. The work of adhesion is the work to part them, or twice the metal's surface energy if that is less. The contact angle follows from it by the Young–Dupré equation.", "method": "r²SCAN+rVV10 with PAW at 450 eV, in the DFT code. The learned potential PET-MAD searched for the face's reconstruction and the film's placing, and DFT relaxed the lowest that it found, with the ceramic's lower half held and the film's outer layers rigid. There is no dipole correction. Each material's crystal and surface energy, and an insulator's band edges, were calculated once beforehand, and aren't among this design's timed runs.", "check_against_measurements": {"summary": "The work of adhesion was compared with published wetting, mostly read at second hand (Samsonov 1980, Xiao 1996, Nicholas 1998, Frage 2002, and others). Nearly all is of liquid drops, whose works were divided by 0.78, the median ratio of the liquids' measured tensions to the calculated surface energies. Only six pairs on these crystals were scored, too few for a verdict. Changes between Ag, Cu, Co and Ni on TiN were 0.89 J/m² off, against 1.68 for predicting none. The one change of substrate was 2.7 J/m² off, against a single doubtful angle for Co on ZrN, so the least change is supported only for a change of metal. On TiN and TiC, Ag, Cu, Co and Sn came out 0.5 to 1.2 J/m² too high. Pairs that reacted in the laboratory or were disputed were left out, though some are allowed here, such as Co on TiC. The angle was not scored, and the height is unchecked. Those six are all on the rock salt structure. Two that were found later, Cu on Mo₂C and Ag on Ti₂SnC, were missed by 0.1 and 0.2 J/m². The second was calculated to wet fully, so its value is just twice silver's surface energy. The other structures are unchecked, as are films of Sb, Bi and compounds.", "properties": {"work of adhesion": {"bar": "missed, with an error in a change of 1.30 J/m² where at most 0.45 was allowed, on 4 independent changes where 8 were needed", "least_change_taken_as_resolved": "1.5 J/m²"}}}, "warnings": ["This face's ending names its highest atoms, or an ionic crystal's highest cation, which needn't make up its whole outer plane."], "work_of_adhesion_J_per_m2": 3.18, "work_to_part_J_per_m2": 3.18, "work_to_part_before_sides_relax_J_per_m2": 3.79, "work_to_part_by_PET_MAD_J_per_m2": 2.42, "given_back_as_sides_relax_J_per_m2": {"film": 0.06, "ceramic": 0.54}, "contact_angle_degrees": 55, "metal_surface_energy_J_per_m2": 2.02, "ceramic_surface_energy_mean_of_both_faces_J_per_m2": 4.51, "first_layer_above_highest_ceramic_atom_angstrom": 1.68, "first_layer_to_nearest_ceramic_atom": {"Cu–Ta": {"least_angstrom": 2.83, "mean_angstrom": 3.06, "film_atoms": 8, "film_atoms_near_the_least": 6, "near_means_within_angstrom": 0.35}, "Cu–N": {"least_angstrom": 1.87, "mean_angstrom": 1.94, "film_atoms": 8, "film_atoms_near_the_least": 8, "near_means_within_angstrom": 0.35}}, "in_the_top_angstrom_of_a_cell_of_the_bare_face": "1 N", "area_angstrom2": 52.0, "film_principal_strains": [0.0181, 0.0077], "angle_as_laid_between_film_shortest_in_plane_bond_and_face_shortest_repeat_degrees": 0.0, "k_mesh": [5, 3, 1], "crystals": ["TaN is indexed in P-6m2, with a = 2.930 Å, c = 2.880 Å, as DFT relaxed it. It started from the Crystallography Open Database's entry 1538016, which PET-MAD relaxed first."], "structure_relaxed_by_PET_MAD": {"cell_angstrom": [[-4.395, 2.537, 0.0], [-2.93, -10.149, 0.0], [0.0, 0.0, 25.086]], "elements": ["Ta", "Ta", "Ta", "Ta", "Ta", "Ta", "Ta", "N", "N", "N", "N", "N", "N", "N", "Ta", "Ta", "Ta", "Ta", "Ta", "Ta", "Ta", "N", "N", "N", "N", "N", "N", "N", "Ta", "Ta", "Ta", "Ta", "Ta", "Ta", "Ta", "N", "N", "N", "N", "N", "N", "N", "Cu", "Cu", "Cu", "Cu", "Cu", "Cu", "Cu", "Cu", "Cu", "Cu", "Cu", "Cu", "Cu", "Cu", "Cu", "Cu", "Cu", "Cu", "Cu", "Cu", "Cu", "Cu", "Cu", "Cu", "Cu", "Cu", "Cu", "Cu", "Cu", "Cu", "Cu", "Cu"], "positions_angstrom": [[-4.39, -7.615, 5.5], [-2.925, -5.078, 5.5], [-5.855, -5.078, 5.5], [-1.46, -2.54, 5.5], [-4.39, -2.54, 5.5], [-4.39, 2.534, 5.5], [-2.925, -0.003, 5.5], [-2.93, -8.457, 6.962], [-5.86, -3.382, 6.962], [-4.395, -5.92, 6.962], [-4.395, -0.845, 6.962], [-2.93, -3.382, 6.962], [-5.86, -8.457, 6.962], [-1.465, -0.845, 6.962], [-4.395, -7.612, 8.377], [-2.93, -5.075, 8.377], [-5.86, -5.075, 8.377], [-1.465, -2.537, 8.377], [-4.395, -2.537, 8.377], [0.0, 0.0, 8.377], [-2.93, -0.0, 8.377], [-2.93, -8.458, 9.776], [-5.858, -3.384, 9.771], [-4.395, -5.918, 9.782], [-4.392, -0.844, 9.772], [-2.93, -3.382, 9.782], [-2.929, 1.695, 9.778], [-1.466, -0.845, 9.781], [-4.388, -7.603, 11.293], [-2.921, -5.072, 11.29], [-5.856, -5.072, 11.281], [-1.463, -2.541, 11.291], [-4.391, -2.534, 11.278], [-7.325, -7.613, 11.29], [-2.926, 0.006, 11.284], [-2.926, -8.457, 12.453], [-5.848, -3.381, 12.435], [-4.385, -5.893, 12.512], [-4.385, -0.842, 12.438], [-2.935, -3.379, 12.52], [-2.922, 1.707, 12.469], [-1.475, -0.855, 12.496], [-6.118, -8.949, 14.286], [-7.408, -11.194, 14.3], [-8.713, -13.454, 14.304], [-10.017, -15.704, 14.292], [-8.368, -7.776, 14.256], [-9.624, -9.969, 14.149], [-6.502, -14.714, 14.112], [-7.773, -16.899, 14.224], [-4.404, -8.523, 16.037], [-5.682, -10.755, 16.025], [-6.949, -12.977, 16.004], [-8.233, -15.186, 16.016], [-6.598, -7.253, 16.036], [-7.889, -9.48, 16.03], [-9.172, -11.694, 16.013], [-10.449, -13.908, 16.023], [-6.14, -9.0, 17.806], [-7.422, -11.221, 17.806], [-8.704, -13.441, 17.806], [-9.985, -15.661, 17.806], [-8.337, -7.732, 17.806], [-9.619, -9.952, 17.806], [-6.506, -14.709, 17.806], [-7.788, -16.93, 17.806], [-4.4, -8.525, 19.586], [-5.682, -10.745, 19.586], [-6.964, -12.965, 19.586], [-8.246, -15.185, 19.586], [-6.598, -7.256, 19.586], [-7.88, -9.476, 19.586], [-9.161, -11.696, 19.586], [-10.443, -13.916, 19.586]]}, "structure_relaxed_by_DFT": {"cell_angstrom": [[-4.395, 2.537, 0.0], [-2.93, -10.149, 0.0], [0.0, 0.0, 25.086]], "elements": ["Ta", "Ta", "Ta", "Ta", "Ta", "Ta", "Ta", "N", "N", "N", "N", "N", "N", "N", "Ta", "Ta", "Ta", "Ta", "Ta", "Ta", "Ta", "N", "N", "N", "N", "N", "N", "N", "Ta", "Ta", "Ta", "Ta", "Ta", "Ta", "Ta", "N", "N", "N", "N", "N", "N", "N", "Cu", "Cu", "Cu", "Cu", "Cu", "Cu", "Cu", "Cu", "Cu", "Cu", "Cu", "Cu", "Cu", "Cu", "Cu", "Cu", "Cu", "Cu", "Cu", "Cu", "Cu", "Cu", "Cu", "Cu", "Cu", "Cu", "Cu", "Cu", "Cu", "Cu", "Cu", "Cu"], "positions_angstrom": [[-4.39, -7.615, 5.5], [-2.925, -5.078, 5.5], [-5.855, -5.078, 5.5], [-1.46, -2.54, 5.5], [-4.39, -2.54, 5.5], [-4.39, 2.534, 5.5], [-2.925, -0.003, 5.5], [-2.93, -8.457, 6.962], [-5.86, -3.382, 6.962], [-4.395, -5.92, 6.962], [-4.395, -0.845, 6.962], [-2.93, -3.382, 6.962], [-5.86, -8.457, 6.962], [-1.465, -0.845, 6.962], [-4.395, -7.612, 8.377], [-2.93, -5.075, 8.377], [-5.86, -5.075, 8.377], [-1.465, -2.537, 8.377], [-4.395, -2.537, 8.377], [0.0, 0.0, 8.377], [-2.93, 0.0, 8.377], [-2.934, -8.458, 9.78], [-5.863, -3.382, 9.777], [-4.397, -5.918, 9.786], [-4.397, -0.842, 9.778], [-2.932, -3.382, 9.787], [-2.932, 1.696, 9.782], [-1.468, -0.845, 9.785], [-4.388, -7.601, 11.289], [-2.916, -5.078, 11.279], [-5.867, -5.082, 11.3], [-1.458, -2.547, 11.282], [-4.393, -2.534, 11.301], [-7.333, -7.621, 11.293], [-2.926, 0.015, 11.298], [-2.928, -8.477, 12.458], [-5.846, -3.393, 12.442], [-4.368, -5.903, 12.5], [-4.379, -0.849, 12.445], [-2.921, -3.397, 12.506], [-2.909, 1.706, 12.468], [-1.47, -0.881, 12.492], [-5.938, -9.136, 14.231], [-7.227, -11.342, 14.285], [-8.507, -13.554, 14.293], [-9.774, -15.774, 14.254], [-8.112, -7.842, 14.174], [-9.391, -10.06, 14.068], [-6.298, -14.849, 14.044], [-7.58, -17.08, 14.137], [-4.198, -8.649, 15.951], [-5.465, -10.881, 15.944], [-6.736, -13.102, 15.937], [-8.018, -15.314, 15.941], [-6.385, -7.376, 15.949], [-7.691, -9.588, 15.949], [-8.988, -11.8, 15.942], [-10.261, -14.025, 15.947], [-5.936, -9.122, 17.703], [-7.218, -11.342, 17.703], [-8.5, -13.562, 17.703], [-9.782, -15.782, 17.703], [-8.134, -7.853, 17.703], [-9.416, -10.073, 17.703], [-6.303, -14.83, 17.703], [-7.584, -17.051, 17.703], [-4.197, -8.646, 19.484], [-5.478, -10.866, 19.484], [-6.76, -13.086, 19.484], [-8.042, -15.306, 19.484], [-6.394, -7.377, 19.484], [-7.676, -9.597, 19.484], [-8.958, -11.817, 19.484], [-10.24, -14.038, 19.484]]}, "run_times": ["search of a film's placings with PET-MAD (74 atoms): 48 s on 16 vCPUs (AMD EPYC).", "r²SCAN+rVV10 relaxation of a slab, 5 runs (32 to 74 atoms): 44 to 189 s each on 16 vCPUs (AMD EPYC, Intel Xeon)."]}